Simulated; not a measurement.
{"formula": "CeNiSn3", "space_group": "Cmmm", "property": "plasma frequency and Fermi velocity", "method": {"name": "r²SCAN", "program": "The DFT code and BoltzTraP2 26.3.1", "known_error": "In our tests on 28 metals, its plasma frequencies missed the measured ones by 13% in the median and were mostly too high, most of all in the magnets Fe and FeSn, at 1.7 and 2.6 times the measured."}, "notes": ["BoltzTraP2 interpolated the bands from 2325 irreducible k-points. The sums over the Fermi surface are at 300 K, without spin–orbit coupling. The plasma frequency is Drude's, unscreened. All electrons are taken to have one mean free path λ, which isn't calculated. Correlations that make electrons heavier are left out.", "These are the figures of the magnetic order that is given, and can change much with that order.", "Where Ce's 4f states lie at the Fermi level, their correlation can make the real velocity and plasma frequency far lower.", "The remaining notes are on the crystal's structure and ground state.", "r²SCAN leaves the 4f electron of trivalent Ce at the Fermi level, which can make an insulator a metal. A partly filled 4f shell has several states in r²SCAN, and a calculation can end in one that is up to 0.1 eV per atom above the lowest.", "r²SCAN can give a metal moments that are too large, or that the real one lacks, and can choose the wrong order."], "values": {"plasma_frequency_eV": 3.06, "rms_fermi_velocity_1e5_m_per_s": 5.01, "resistivity_times_mean_free_path_1e-16_ohm_m2": 29.3, "lowest_plasma_frequency_eV": 1.58, "highest_plasma_frequency_eV": 3.61, "resistivity_times_mean_free_path_along_best_axis_1e-16_ohm_m2": 21.1, "resistivity_times_mean_free_path_along_worst_axis_1e-16_ohm_m2": 94.6}, "structure": {"cell": {"a": 4.506, "b": 23.83, "c": 4.478}, "sites": [["Ce", "4i", 0, 0.1682, 0], ["Ni", "4j", 0, 0.3895, 0.5], ["Sn", "4i", 0, 0.4401, 0], ["Sn", "4j", 0, 0.0601, 0.5], ["Sn", "4j", 0, 0.286, 0.5]], "relaxed_in": "r²SCAN", "starting_structure": "a calculated one from the Open Quantum Materials Database"}, "ground_state": {"method": "r²SCAN", "program": "dft", "energy_above_hull_meV_per_atom": 0, "magnetic_order": "antiferromagnetic"}, "notes_on_the_results": {"notes": ["The plasma frequency is 3.61 eV along a, 3.53 along c and 1.58 along b, with a root mean square of 3.06. On their own k-mesh, these sums have 0.34 states per eV and atom at the Fermi level.", "The resistivity times λ is 21.1 × 10⁻¹⁶ Ω m² along a, 22.5 along c and 94.6 along b, with a harmonic mean of 29.3."]}, "run_times": {"this_property": ["r²SCAN single point with band energies, 15 runs (20 atoms, 240 k-points, spin-polarised): from 3.2 min (bands at 131 k-points) to 30 min (bands at 388 k-points) on 16 vCPUs, summing to 2.5 h.", "BoltzTraP2, band interpolation and Boltzmann transport, 5 runs (20 atoms, 26 bands): from 4 s (44 irreducible k-points) to 29 s (2,325 irreducible k-points) on 4 vCPUs, summing to 54 s.", "Together these used 40 vCPU-hours."]}}